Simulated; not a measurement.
{"formula": "Ag2CuPt2O6", "space_group": "C2/m", "property": "band gap and magnetic moments under pressure", "method": {"name": "r²SCAN, from cells of slightly less and more volume with the shape and atoms relaxed, at 0 K", "program": "dft", "known_error": "In our tests of r²SCAN on nine mostly stiff crystals without moments, the gap's dE/d ln V was on average 1.0 eV from the measured one and its dE/dP 7 meV per GPa, though a soft crystal's error per GPa can be many times that, and those tests say nothing of a magnet's slopes."}, "notes": ["The slopes leave out spin–orbit coupling, which can change them.", "The remaining notes are on the crystal's structure and ground state.", "r²SCAN binds monovalent Cu in oxides too weakly against divalent Cu and the metal, by about 0.1 eV for each Cu atom in our test against measurement. So it makes Cu₂O unstable against CuO and Cu, though the real one is stable.", "r²SCAN can choose the wrong magnetic order, or give one to a crystal that really has none."], "caution": "Some of these results are doubtful; see the notes after them.", "structure": {"cell": {"a": 5.28, "b": 9.412, "c": 7.06, "beta": 118.54}, "sites": [["Ag", "4g", 0, 0.3208, 0], ["Cu", "2c", 0, 0, 0.5], ["Pt", "4h", 0, 0.3362, 0.5], ["O", "4i", 0.2317, 0, 0.3474], ["O", "8j", 0.2741, 0.1741, 0.6635]], "relaxed_in": "r²SCAN", "starting_structure": "a calculated one from the Alexandria database"}, "values": {"gap_slope_with_pressure_meV_per_GPa": null, "gap_slope_with_log_volume_eV": null, "least_direct_gap_slope_with_log_volume_eV": null, "log_moment_slope_with_log_volume": null, "hydrostatic_bulk_modulus_GPa": null}, "ground_state": {"method": "r²SCAN", "program": "dft", "energy_above_hull_meV_per_atom": 28, "band_gap_eV": 0.65, "band_gap_with_spin_orbit_eV": 0.67, "magnetic_order": "antiferromagnetic"}, "notes_on_the_results": {"notes": ["Under pressure the cell has a strain that costs next to nothing, so no slope is given.", "Its elastic constants didn't settle whether the structure is mechanically stable, and these results are for it with its symmetry kept.", "The remaining notes are on the crystal's structure and ground state.", "The crystal's relaxation moved far from the starting structure.", "Without a U, the gap in r²SCAN of a compound with moments on an open d shell can be several times too narrow."]}, "run_times": {"this_property": ["r²SCAN relaxation in a fixed cell, 7 runs (22 atoms, 120 k-points, spin-polarised): from 34 s to 94 s (both of those: 4 steps) on 16 vCPUs, summing to 8.2 min."]}}